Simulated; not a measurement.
{"formula": "Mg2ZnP2", "space_group": "P3m1", "property": "point defect", "of": {"defect": "Li on Mg's site", "site": ["Mg", "1a", 0, 0, 0]}, "method": {"name": "r²SCAN supercell at one k-point, searched from several starting structures in PBEsol, corrected for its size, and set against HSE06's band edges", "program": "VASP 6.6.1, with our DFT code for the band edges and the permittivity, and pydefect 0.10.1 for the correction", "known_error": "Twenty-four acceptors' levels were 0.26 eV from measured ones on average, and mostly too deep; formation energies were 0.5 eV off for Schottky and Frenkel pairs, nearly all in halides, and a like calculation of neutral oxygen vacancies was 0.8 eV off."}, "notes": ["Only the nearest neighbours are listed, so longer bonds may be left out.", "The remaining notes are on the crystal's structure and ground state.", "The gap in r²SCAN is typically 20 to 30% too narrow, by our tests."], "caution": "Some of these results are doubtful; see the notes after them.", "structure": {"cell": {"a": 4.015, "c": 6.551}, "sites": [["Mg", "1a", 0, 0, 0], ["Mg", "1b", "1/3", "2/3", 0.3596], ["Zn", "1c", "2/3", "1/3", 0.7272], ["P", "1a", 0, 0, 0.6099], ["P", "1c", "2/3", "1/3", 0.1335]], "relaxed_in": "r²SCAN", "starting_structure": "a calculated one from the Materials Project"}, "values": {"host_band_gap_eV": 1.65, "stable_charges": [0, -1], "transition_levels": [{"charges": "0/-1", "above_valence_band_eV": 0.01, "below_conduction_band_eV": 1.64, "kind": "shallow acceptor"}], "formation_energy_with_fermi_level_at_valence_band_top_eV": {"0": 1.03, "-1": 1.03}, "formation_energy_with_fermi_level_in_mid_gap_eV": 0.21, "growth_for_these_energies": {"favours_the_defect": "most", "chemical_potentials_from_elements_at_0_K_eV": {"Li": -1.32, "Mg": -1.14}, "in_equilibrium_with": ["the phases into which the crystal would decompose, in its place", "solid Mg₃P₂ from the Materials Project", "solid MgZn₂P₂ (structure by analogy)", "solid ZnP₂ from the Materials Project", "solid LiZnP from the Materials Project"]}}, "ground_state": {"method": "r²SCAN", "program": "our DFT code", "energy_above_hull_meV_per_atom": 15, "magnetic_order": "none"}, "notes_on_the_results": {"notes": ["Charges from +1 to −1 were calculated, in a supercell of 50 atoms whose images lie 9.6 Å apart. There, at one mean-value k-point, away from Γ, VASP relaxed ten defect structures with PBEsol, and then, with r²SCAN, the best at each charge that the defect held. A relaxation stops, often at its first step in the second functional, once it is predicted to gain under 4 meV more in the first or 8 meV in the second, and that gain is counted. One that runs out of steps may have up to 50 meV left. The size correction (after Kumagai and Oba) uses a static permittivity of 22 to 26 by axis. Of two sites it is on the one that is lowest at a charge of −1, by 0.03 eV in PBEsol. Its other charges were started only there, and on another site its levels may differ.", "Aligned by the mean electrostatic potential, HSE06's valence-band top lies 0.27 eV below r²SCAN's, and its conduction-band bottom 0.02 eV above r²SCAN's, whose gap is 1.36 eV with the supercell's settings. Unless it is said below, a deep level stays put while those edges move, so its depth changes by that edge's shift.", "The level (0/−1) is shallow: no deeper state of its hole was found by a search that began in PBEsol, and a hydrogen-like model with a calculated band mass of 0.4 free-electron masses binds it by under 0.01 eV.", "At a charge of −1, it has 4 P at 2.44 to 2.54 Å and 3 Zn at 2.81 to 2.84 Å, where Mg had 4 P at 2.48 to 2.56 Å and 3 Zn at 2.93 Å.", "These energies put the crystal 15 meV per atom above its competing phases of other formulas, which is within the functional's error, so it is taken as level with them, which narrows the chemical potentials' range or fixes them.", "With the Fermi level at the valence-band top, the formation energy is 2.04 eV at a charge of +1. By these runs that charge is never stable, and in a larger cell the defect may not keep it.", "With the Fermi level less than 0.62 eV below the conduction-band bottom its energy is below zero, so it would form until it had pushed the Fermi level back."]}, "run_times": {"this_property": ["Our DFT code, r²SCAN single point (5 atoms, 144 k-points): 5 s on 4 vCPUs (AMD EPYC).", "Our DFT code, HSE06 single point with band energies (5 atoms, 196 k-points, bands at 3 k-points): 33 s on 16 vCPUs (AMD EPYC).", "Our DFT code, r²SCAN single point with band energies (5 atoms, 243 k-points, bands at 4 k-points): 6 s on 4 vCPUs (AMD EPYC).", "Our DFT code, r²SCAN DFPT Γ-point phonons, permittivity and Born charges with their ground state (5 atoms, 196 k-points, 600-point k-mesh for the density and further k-points of its own for the field's response): 52 s on 4 vCPUs (AMD EPYC 9R45).", "pydefect, finite-size charge corrections, 9 runs: 2 to 3 s each on 4 vCPUs (AMD EPYC), summing to 25 s.", "Its runs, timed or not, include those on the perfect crystal, and any on an element, but not those behind its hull of competing phases."]}}